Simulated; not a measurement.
{"formula": "HfCoRhGa", "space_group": "F-43m", "property": "magnetic ground state among collinear orders", "method": {"name": "r²SCAN", "program": "dft", "known_error": "On metals of V to Ni other than oxides and halides in our tests, it told rightly whether a magnet has a net moment or is an antiferromagnet in 82 of 96, made strong magnets' net moments 14% too large on average, and gave moments to 13 of 22 that have no magnetic order. Its competing phases and elements may have used any of our builds. Put on one zero, their energies agreed within 0.13 meV per atom in nine of ten, but about one magnetic run in fifty ended in another state."}, "notes": ["The moments are spins alone, and a site's is that within a sphere whose radius is about 0.4 of its atom's shortest bond.", "The values with spin–orbit coupling rest on a further run, with no atom moved and the spins started along c. All the others leave it out.", "r²SCAN puts the magnetic metals Cr, Fe and Co too low in energy beside many of their compounds, so one that has been made can seem unstable, most of all where that element is among its competing phases.", "Plain r²SCAN's moments in the antiferromagnetic metals that we tested were about right where the measured ones are large, but 1 to 2 μB too high where those are about 2 μB or less. Plain r²SCAN also gives moments, small or large, to many metals that have no magnetic order."], "caution": "Some of these results are doubtful; see the notes after them.", "structure": {"cell": {"a": 6.16}, "sites": [["Hf", "4a", 0, 0, 0], ["Co", "4c", 0.25, 0.25, 0.25], ["Rh", "4d", 0.75, 0.75, 0.75], ["Ga", "4b", 0.5, 0.5, 0.5]], "relaxed_in": "r²SCAN", "starting_structure": "a calculated one from the Open Quantum Materials Database"}, "values": {"magnetic_order": "antiferromagnetic", "kind_of_order_is_decided_in_this_method": true, "net_moment_μB_per_formula_unit": 0.0, "site_moments_μB": {"Co": [1.41, -1.41], "Rh": [0.13, -0.13]}, "with_spin_orbit": {"sizes_of_spin_moments_μB": {"Co": 1.41}}, "without_it_on_the_same_k_points": {"sizes_of_spin_moments_μB": {"Co": 1.42}}, "list_of_orders": [{"order": "the ground state's order (spins opposed in 2/3 of the Co–Co pairs at 4.36 Å and none at 6.16 Å)", "energy_meV_per_magnetic_atom": -40}, {"order": "parallel spins", "energy_meV_per_magnetic_atom": 0}, {"order": "spins opposed in 2/3 of the Co–Co pairs at 4.36 Å and 1/3 at 6.16 Å", "energy_meV_per_magnetic_atom": 31}, {"order": "spins opposed in half of the Co–Co pairs at 4.36 Å and all at 6.16 Å", "energy_meV_per_magnetic_atom": 183}]}, "ground_state": {"method": "r²SCAN", "program": "dft", "energy_above_hull_meV_per_atom": 14}, "notes_on_the_results": {"notes": ["By their coarse meshes of k-points, the list's energies can be several meV off.", "Spins are opposed in 2/3 of the Co–Co pairs at 4.36 Å and in none at 6.16 Å. The spins form alternating (100) layers, 3.1 Å apart.", "This is the lowest state found from five collinear starts. The list's distances and energies, per Co, are from rougher runs with fewer k-points, on the structure relaxed from parallel spins. With the full k-points, and relaxed only where that promised a gain, this state lies 46 meV per Co below parallel spins. Relaxing this order promised next to no gain, so its structure is the one to which the parallel start relaxed. The list leaves out the state without moments, which lies at +328."]}}